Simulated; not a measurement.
{"formula": "Ni9Ga2Al", "space_group": "P4/mmm", "property": "optical response and colour of a metal", "method": {"name": "r²SCAN", "program": "dft", "known_error": "In our tests on 21 metals, its reflectance near 633 nm missed the measured one by 4 percentage points in the median, but by 19 to 28 in copper, TiN and AuAl₂, and in an earlier test by 38 in VN."}, "notes": ["The spectrum is that of independent particles, without local fields or spin–orbit coupling. The free electrons' damping isn't calculated, but taken as 0.1 eV. The transitions between bands are smeared by 0.1 eV, and their lifetimes, which would smooth peaks and dips, are left out.", "A reflectance is a flat surface's at normal incidence, and the colour is that of its mirror reflection in daylight. They and ε are means over polarisations. The film is free-standing and has that mean ε, and the sunlight is AM1.5G. The sphere is far smaller than the wavelength, and a value for a range is a mean over photon energy.", "These are the figures of the magnetic order that is given, and can change much with that order. The plasma energy and colour can be far off if the moments are false.", "The lowest plasmon is taken as the first energy at which ε₁ rises through zero with an ε₂ under 2, or under 5 if that zero is sharp. The strongest peak of energy loss can lie far higher. Over 8 eV ε₁ often grazes zero, so the plasmon can be many eV wide, and another zero could have counted. Its energy hasn't been tested against measurement.", "The remaining notes are on the crystal's structure and ground state.", "r²SCAN can give a metal moments that are too large, or that the real one lacks, and can choose the wrong order."], "structure": {"cell": {"a": 3.534, "c": 10.611}, "sites": [["Ni", "1a", 0, 0, 0], ["Ni", "2e", 0, 0.5, 0.5], ["Ni", "2g", 0, 0, 0.3332], ["Ni", "4i", 0, 0.5, 0.166], ["Ga", "2h", 0.5, 0.5, 0.3332], ["Al", "1c", 0.5, 0.5, 0]], "relaxed_in": "r²SCAN", "starting_structure": "a calculated one from the Alexandria database"}, "values": {"unscreened_plasma_energy_of_free_electrons_eV": 4.03, "least_unscreened_plasma_energy_over_polarisations_eV": 3.8, "polarisation_of_plasmon_and_onset": "none, as they are those of the mean ε", "lowest_plasmon_eV": 18.05, "interband_onset_eV": null, "reflectance_percent": {"450 nm": 61, "550 nm": 67, "633 nm": 68, "650 nm": 69}, "permittivity_at_633_nm": {"ε1": -13, "ε2": 24}, "interband_ε2": {"0.5 eV": 29, "0.75 eV": 53, "1 eV": 68, "1.25 eV": 53, "1.5 eV": 42, "2 eV": 23, "3 eV": 9.3, "5 eV": 7.4}, "plasmonic_quality_−ε1/ε2_at_633_nm": 0.53, "colour_CIELAB": {"L*": 86, "a*": -3, "b*": 5, "C*": 6}, "sunlight_absorbed_by_an_opaque_piece_percent": 33, "daylight_through_a_10_nm_film_percent": 19, "width_of_hyperbolic_range_eV": 0.0, "absorption_of_a_small_sphere_in_water_um2_per_um3": {"400 to 700 nm": 17, "700 to 1350 nm": 3.0}, "mean_interband_ε2_from_800_to_2500_nm": 52}, "ground_state": {"method": "r²SCAN", "program": "dft", "energy_above_hull_meV_per_atom": 0, "magnetic_order": "ferromagnetic"}, "notes_on_the_results": {"notes": ["The free electrons' plasma energy is 4.03 eV (4.1 across c and 3.8 along c). The mean ε₁ first rises through zero at 0.54 eV, but with an ε₂ of 40 that is too damped to count as a plasmon. The lowest zero that is sharp, or has little loss, is the plasmon at 18.05 eV.", "Up to 8 eV, the mean ε₂ of the transitions between bands has local peaks of 70 at 1.0 eV and 8.9 at 4.4 eV. It is already over 1 at 0.3 eV, the lowest energy that is looked at, so no onset is given. A clear window, in which it stays under 1 just above the plasmon, is looked for only where the plasmon lies under 5 eV.", "Between 0.5 and 5 eV, a small sphere of it in water absorbs with its most prominent peak at 3.76 eV, where its cross-section for each volume is 55 μm² per μm³ and ε is −1.3 + 6.6i for the polarisation that absorbs most. The sphere's plasmon needs ε₁ near −3.5 and a small ε₂.", "From 5.44 eV to 5.51 eV, ε₁ is negative for one polarisation and positive for another. But to count as hyperbolic it has to be larger in size than ε₂ in both, and no such range is 0.05 eV wide. Within that stretch it comes nearest at 5.48 eV, where ε is −0.14 + 7.7i across c and 0.15 + 7.9i along c."]}, "run_times": {"this_property": ["r²SCAN single point with independent-particle optics (12 atoms, 726 k-points, 363-point k-mesh for the optics, 188 bands, k·p interpolation between the k-points, spin-polarised): 2.0 min on 16 vCPUs (AMD EPYC)."]}}